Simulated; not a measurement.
{"formula": "La6BiO12", "space_group": "R-3", "property": "vacancy", "of": {"defect": "Bi vacancy", "charge": 0}, "method": {"name": "r²SCAN supercell, relaxed in a fixed cell", "program": "dft", "known_error": "In 25 pure metals the vacancy's energy was 0.3 eV from the measured one on average and up to 1.1 eV off; no alloy or metallic compound was checked, and of magnetic compounds only two oxides, whose O vacancies were 0.3 and 0.9 eV too high."}, "notes": ["It is in a ferromagnetic supercell of 57 atoms that repeats every 10.0 Å.", "In the compound the chemical potential of Bi is at most its element's, and wherever it is lower, the vacancy costs less by as much.", "The values leave out spin–orbit coupling.", "The remaining notes are on the crystal's structure and ground state.", "r²SCAN can give a metal moments that are too large, or that the real one lacks, and can choose the wrong order."], "caution": "The crystal's structure or ground state is in some doubt; see the notes after the results.", "values": {"formation_energy_with_its_atom_put_in_its_element_eV": 6.56, "the_same_with_no_atom_moved_eV": 11.38, "element_as": "rhombohedral Bi (space group R-3m)", "change_of_net_moment_muB": 1.0}, "structure": {"cell": {"a": 10.459, "c": 9.963}, "sites": [["La", "18f", 0.0495, 0.2576, 0.652], ["Bi", "3a", 0, 0, 0], ["O", "18f", 0.0371, 0.226, 0.4027], ["O", "18f", 0.0425, 0.1933, 0.8915]], "relaxed_in": "r²SCAN", "starting_structure": "a calculated one from the Alexandria database"}, "ground_state": {"method": "r²SCAN", "program": "dft", "energy_above_hull_meV_per_atom": 36, "magnetic_order": "ferromagnetic"}, "notes_on_the_results": {"notes": ["Relaxing moves the nearest atoms: 6 O by between 0.72 Å inwards and 0.26 Å outwards. That counts only the distance from the site, and the whole move is up to 1.48 Å. The distances that shorten by 0.4 Å or more, to under 3.6 Å, are 2 O–O from 2.84 to 1.29 Å, 1 O–O from 2.84 to 2.24 Å, 1 O–O from 2.84 to 2.35 Å, 1 O–O from 4.27 to 2.91 Å and 1 O–O from 4.47 to 3.55 Å.", "A learned potential (PET-OMat) gave DFT its first guess. It also pushed the atoms around this vacancy to look for other minima, and the lowest that it reached in that way led DFT to the form that counts. Such a search can miss a still lower one. Also relaxed: the same site from the undistorted crystal, 3.85 eV higher (its largest move is O's 0.34 Å). That comparison is only on the relaxation's coarser k-points.", "The remaining notes are on the crystal's structure and ground state.", "The ground state's Fermi level lies less than 0.1 eV below a gap of about 2.4 eV, with 1 hole between them for every 19 atoms. The crystal's carriers and moments are those of holes in its anions' p bands. A functional without exact exchange spreads such holes too far, and so can a hybrid on the same symmetric structure. A real crystal would probably trap them, on single anions or in bonds between two, and not be a magnetic metal."]}, "run_times": {"this_property": ["The learned potential PET-OMat, relaxations of a supercell with a vacancy (56 atoms, 1 defect position): 41 s on 16 vCPUs (Intel Xeon).", "r²SCAN relaxation in a fixed cell, 3 runs (18 k-points, spin-polarised): from 58 s (56 atoms, 7 steps) to 2.5 min (57 atoms, 6 steps) on 16 vCPUs (AMD EPYC), summing to 5.9 min.", "r²SCAN single point, 2 runs (spin-polarised): 1.8 min (56 atoms, 18 k-points) and 2.6 min (19 atoms, 540 k-points) on 16 vCPUs (AMD EPYC).", "r²SCAN single point (19 atoms, 54 k-points, spin-polarised): 19 s on 4 vCPUs (AMD EPYC).", "r²SCAN single point (56 atoms, 180 k-points, spin-polarised): 5.3 min on 32 vCPUs (AMD EPYC).", "Together these used 5.8 vCPU-hours.", "Its runs, timed or not, include those on the perfect crystal, but not any shared ones behind its element's energy."]}}